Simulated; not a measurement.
{"material": "amorphous Al₈₅Mg₉Hf₆ oxide", "family": "amorphous high-κ oxides", "design": {"base": "Al", "second": "Hf", "second_percent": 6, "third": "Mg", "third_percent": 9, "fourth": null, "fourth_percent": 0, "nitrogen": 0}, "nominal_atomic_percent": {"Al": 34.21, "Hf": 2.41, "Mg": 3.62, "O": 59.76}, "method": "One cell of this glass, which learned potentials quenched from the melt and DFT then relaxed. One cell's values scatter about the glass's. Springs kept the hot anions from pairing. So fast a quench leaves more disorder than a real glass has, and the composition may really crystallise or unmix. VASP then calculated the cells in r²SCAN+rVV10 at one k-point, without spin. A cell counts as relaxed if no force is over 0.15 eV/Å. A learned potential proposes how the ions follow a strain or a field, and directions in which it slides are pinned. That can leave one cell's modulus a fifth too high. The moduli are Voigt's averages, an upper bound. Neighbours are counted within 1.32 times the cation's usual distance to its three nearest anions, and their means are over the cations. The mean bond length averages each kind of bond's median. The formation energy is from the elements' crystals and molecules, whose runs had their own cutoff and k-meshes, with no correction. The electrons' responses are plain r²SCAN's. The spectrum is of independent electrons on a finer mesh, with the empty bands raised by HSE06's shift. Tauc's line is fitted where α is 30,000 to 200,000 per cm, and no gap is given where it ends well below the cells' lowest transitions. The index is at 633 nm, from ε∞ in a finite field, with that spectrum's dispersion.", "check_against_measurements": {"summary": "Against measurements on dense films and bulk glasses of oxides and oxynitrides, this method's mean error, and its root-mean-square error in a change, were: density 1% low and 5% (45 cases); Young's modulus 18% low and 21% (29 cases); index 1% high and 3% (34 cases); dielectric constant κ 3% low and 37% (76 cases); Tauc gap 13% low and 23% (31 cases, and 1 with no value). Over amorphous materials of all sorts, they were 1% high and 2% for 50 bond lengths, and 1% high and 13% for 53 coordination numbers. No formation energy or thermal conductivity was compared.", "properties": {"density": {"bar": "met", "least_change_taken_as_resolved": "12%"}, "Young's modulus": {"bar": "missed, with an error in a change of 21% (23% among films), against a bar of 11% and 64% for predicting no change", "least_change_taken_as_resolved": "26%"}, "refractive index": {"bar": "missed, with an error in a change of 4.1% among films, against a bar of 3.5% and 19% for predicting no change", "least_change_taken_as_resolved": "7%"}, "dielectric constant κ": {"bar": "missed, with an error in a change of 37% (45% among films), against a bar of 15% and 90% for predicting no change", "least_change_taken_as_resolved": "57%"}, "Tauc gap": {"bar": "missed, with an error in a change of 23%, against a bar of 9% and 39% for predicting no change", "least_change_taken_as_resolved": "26%"}, "mean bond length": {"bar": "missed, with an error in a change of 2.7% among films, against a bar of 2% and 22% for predicting no change", "least_change_taken_as_resolved": "4%"}, "mean coordination number": {"bar": "missed, with an error in a change of 13% (15% among films), against a bar of 10% and 69% for predicting no change", "least_change_taken_as_resolved": "17%"}}}, "atoms_in_the_cell": {"Al": 34, "Hf": 2, "Mg": 4, "O": 59}, "density_g_per_cm3": 3.57, "youngs_modulus_gpa": 146.602, "mean_coordination": 4.575, "mean_bond_length_angstrom": 1.851, "formation_energy_ev_per_atom": -3.223, "bulk_modulus_gpa": 122.94, "shear_modulus_gpa": 56.331, "failures": [], "structure_from_the_learned_potential": {"cubic_cell_side_angstrom": 10.247, "positions_angstrom": {"Al": [[9.44, 3.206, 1.17], [4.447, 6.683, 7.783], [9.629, 6.013, 6.138], [5.1, 1.49, 8.127], [6.021, 1.305, 5.145], [9.85, 5.551, 9.572], [2.313, 1.938, 8.468], [9.048, 8.118, 3.694], [9.226, 9.795, 6.619], [1.102, 3.477, 6.283], [4.559, 6.927, 0.56], [3.163, 9.091, 8.883], [0.679, 0.236, 1.651], [3.891, 9.62, 1.535], [2.365, 5.76, 5.171], [5.824, 1.703, 0.87], [7.872, 0.301, 10.022], [6.738, 3.315, 7.248], [4.352, 6.239, 3.494], [5.94, 8.689, 4.013], [7.767, 7.483, 0.583], [5.879, 9.326, 7.078], [4.502, 4.116, 9.527], [1.576, 8.198, 4.57], [1.68, 3.553, 3.428], [9.559, 2.47, 8.574], [1.226, 7.442, 7.763], [6.584, 4.86, 1.495], [4.736, 3.369, 3.334], [0.373, 9.643, 9.257], [2.792, 2.185, 0.998], [7.67, 7.637, 8.15], [6.565, 5.883, 5.72], [0.416, 0.541, 4.71]], "Hf": [[9.877, 5.696, 2.691], [7.842, 0.836, 2.738]], "Mg": [[4.169, 3.855, 6.19], [1.617, 7.599, 1.288], [8.628, 2.881, 5.602], [3.132, 1.111, 5.385]], "O": [[7.59, 1.643, 4.525], [5.562, 4.886, 2.886], [1.047, 6.985, 5.911], [9.772, 3.761, 9.791], [0.005, 8.825, 7.694], [8.296, 4.565, 1.698], [9.82, 9.1, 5.043], [9.266, 0.744, 8.845], [0.222, 5.992, 7.984], [6.3, 1.584, 6.836], [5.219, 3.449, 8.086], [1.127, 1.763, 0.903], [6.858, 4.112, 5.686], [4.24, 5.849, 9.373], [2.005, 0.273, 8.924], [4.127, 1.034, 0.901], [5.85, 7.719, 7.846], [7.642, 9.216, 7.052], [1.314, 5.222, 3.843], [5.492, 9.824, 5.372], [5.878, 6.98, 4.445], [5.66, 3.663, 0.501], [7.619, 8.787, 9.625], [3.491, 1.899, 7.189], [8.353, 3.182, 7.629], [8.474, 1.781, 1.003], [1.559, 2.397, 4.845], [3.111, 3.062, 2.471], [4.81, 9.0, 2.804], [6.249, 6.546, 0.878], [8.975, 6.448, 4.448], [6.369, 1.382, 9.422], [8.333, 6.465, 9.464], [7.59, 9.221, 3.635], [0.136, 3.574, 2.577], [0.435, 6.005, 0.834], [3.103, 3.018, 9.691], [5.999, 2.164, 2.591], [1.549, 8.163, 9.493], [4.607, 2.283, 4.793], [8.574, 7.33, 2.098], [9.921, 4.296, 5.775], [5.009, 5.617, 6.586], [1.97, 9.925, 4.875], [3.116, 7.229, 4.503], [0.592, 7.742, 3.123], [2.385, 4.616, 6.54], [9.962, 0.658, 3.087], [7.956, 6.475, 6.761], [3.058, 7.752, 7.614], [0.894, 2.632, 7.805], [9.862, 9.587, 0.612], [6.743, 0.098, 1.242], [9.729, 1.166, 6.064], [3.721, 4.709, 4.364], [4.112, 8.566, 0.077], [3.533, 6.567, 1.893], [4.591, 10.023, 8.078], [2.16, 9.556, 1.799]]}}, "structure_relaxed_by_dft": {"cubic_cell_side_angstrom": 10.25, "positions_angstrom": {"Al": [[9.456, 3.2, 1.172], [4.449, 6.687, 7.778], [9.633, 6.013, 6.148], [5.094, 1.493, 8.137], [6.021, 1.308, 5.135], [9.858, 5.552, 9.577], [2.307, 1.942, 8.479], [9.055, 8.116, 3.695], [9.231, 9.798, 6.615], [1.098, 3.473, 6.29], [4.559, 6.931, 0.554], [3.163, 9.097, 8.885], [0.682, 0.244, 1.646], [3.898, 9.629, 1.528], [2.37, 5.76, 5.17], [5.827, 1.704, 0.878], [7.866, 0.304, 10.019], [6.739, 3.316, 7.248], [4.357, 6.235, 3.492], [5.945, 8.683, 4.01], [7.769, 7.489, 0.587], [5.885, 9.335, 7.077], [4.505, 4.122, 9.53], [1.582, 8.202, 4.567], [1.67, 3.55, 3.437], [9.56, 2.469, 8.583], [1.231, 7.443, 7.762], [6.585, 4.86, 1.494], [4.73, 3.372, 3.344], [0.374, 9.644, 9.257], [2.788, 2.198, 1.002], [7.668, 7.639, 8.155], [6.571, 5.879, 5.718], [0.415, 0.54, 4.707]], "Hf": [[9.875, 5.691, 2.698], [7.852, 0.834, 2.737]], "Mg": [[4.169, 3.855, 6.199], [1.605, 7.607, 1.284], [8.63, 2.881, 5.602], [3.133, 1.104, 5.406]], "O": [[7.598, 1.64, 4.525], [5.567, 4.884, 2.886], [1.05, 6.989, 5.909], [9.771, 3.766, 9.795], [0.017, 8.833, 7.687], [8.296, 4.559, 1.696], [9.826, 9.104, 5.039], [9.272, 0.742, 8.85], [0.221, 5.996, 7.984], [6.283, 1.592, 6.831], [5.223, 3.455, 8.091], [1.117, 1.784, 0.908], [6.861, 4.108, 5.68], [4.241, 5.854, 9.369], [2.005, 0.276, 8.933], [4.123, 1.043, 0.902], [5.85, 7.728, 7.851], [7.649, 9.217, 7.055], [1.319, 5.223, 3.843], [5.506, 9.823, 5.367], [5.883, 6.975, 4.443], [5.657, 3.659, 0.506], [7.623, 8.792, 9.627], [3.488, 1.912, 7.201], [8.352, 3.167, 7.63], [8.474, 1.783, 0.996], [1.56, 2.397, 4.854], [3.103, 3.067, 2.48], [4.824, 9.006, 2.795], [6.251, 6.544, 0.869], [8.982, 6.448, 4.456], [6.364, 1.38, 9.426], [8.341, 6.471, 9.47], [7.597, 9.217, 3.633], [0.117, 3.572, 2.601], [0.44, 6.001, 0.84], [3.104, 3.022, 9.695], [5.99, 2.154, 2.607], [1.552, 8.161, 9.492], [4.597, 2.281, 4.798], [8.577, 7.326, 2.102], [9.923, 4.296, 5.777], [5.019, 5.616, 6.588], [1.972, 9.931, 4.866], [3.12, 7.228, 4.5], [0.597, 7.741, 3.12], [2.382, 4.615, 6.538], [9.97, 0.664, 3.083], [7.957, 6.475, 6.768], [3.06, 7.759, 7.611], [0.89, 2.634, 7.813], [9.876, 9.587, 0.613], [6.749, 0.1, 1.244], [9.731, 1.167, 6.062], [3.732, 4.711, 4.373], [4.115, 8.572, 0.075], [3.537, 6.563, 1.89], [4.586, 10.026, 8.071], [2.166, 9.569, 1.791]]}}, "run_times": ["melt and quench on the learned potential PET-MAD-S 1.6 (with VASP's single points, to correct its pressure), 6 runs (99 to 100 atoms): 5,921 to 9,956 s each on 4 vCPUs (AMD EPYC).", "r²SCAN+rVV10 relaxation in VASP, 6 runs (99 to 100 atoms): 208 to 399 s each on 16 vCPUs (AMD EPYC, Intel Xeon).", "r²SCAN response to a field in VASP, 4 runs (99 to 100 atoms): 483 to 1,005 s each on 16 vCPUs (AMD EPYC, Intel Xeon).", "r²SCAN+rVV10 force constants in VASP, 4 runs (99 to 100 atoms): 478 to 886 s each on 16 vCPUs (AMD EPYC).", "r²SCAN+rVV10 elastic constants in VASP, 6 runs (99 to 100 atoms): 649 to 1,385 s each on 16 vCPUs (AMD EPYC).", "HSE06 levels in VASP, 4 runs (99 to 100 atoms): 119 to 130 s each on 16 vCPUs (AMD EPYC).", "r²SCAN optical spectrum in VASP, 4 runs (99 to 100 atoms): 450 to 722 s each on 16 vCPUs (AMD EPYC)."]}